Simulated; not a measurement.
{"formula": "NaMn2Cr3S8", "space_group": "R3m", "property": "effective masses", "method": {"name": "r²SCAN without spin–orbit coupling or phonons, as the bare bands' conductivity masses, averaged over each edge's carriers at 300 K", "program": "The DFT code and BoltzTraP2 26.3.1", "known_error": "We have no test on magnets, whose masses depend strongly on the functional."}, "notes": ["A carrier's mass is the harmonic mean over directions.", "The distance to the next band is the least at one k-point, among the states within 0.1 eV of the edge.", "A density-of-states mass is that of one band with both spins which would hold as many carriers.", "The moments are held in their order, which a real crystal may have lost at 300 K. Another order, even of nearly the same energy, can halve or double a heavy mass.", "Coordinates of k are in the reciprocal axes of the conventional cell.", "The remaining notes are on the crystal's structure and ground state.", "r²SCAN can choose the wrong magnetic order, or give one to a crystal that really has none."], "caution": "Some of these results are doubtful; see the notes after them.", "structure": {"cell": {"a": 7.228, "c": 17.616}, "sites": [["Na", "3a", 0, 0, 0], ["Mn", "3a", 0, 0, 0.2514], ["Mn", "3a", 0, 0, 0.6256], ["Cr", "9b", 0.1693, 0.8307, 0.4574], ["S", "3a", 0, 0, 0.3863], ["S", "3a", 0, 0, 0.858], ["S", "9b", 0.142, 0.858, 0.7118], ["S", "9b", 0.1822, 0.8178, 0.2049]], "relaxed_in": "r²SCAN", "starting_structure": "a calculated one from the Alexandria database"}, "values": {"electron_mass_mₑ": 0.57, "electron_masses_by_direction_mₑ": {"in the ab plane": 0.63, "along c": 0.49}, "electron_density_of_states_mass_mₑ": 0.75, "effective_density_of_conduction_states_at_300_K_per_cm3": 1.6e+19, "conduction_bottom_at": "zone-boundary point k = (0, 0.5, 1)", "distance_to_the_next_conduction_band_of_its_spin_eV": 0.76, "distance_to_the_conduction_bottom_of_the_other_spin_eV": 0.9, "hole_mass_mₑ": 0.75, "hole_masses_by_direction_mₑ": {"in the ab plane": 1.4, "along c": 0.39}, "hole_density_of_states_mass_mₑ": 0.6, "effective_density_of_valence_states_at_300_K_per_cm3": 1.2e+19, "valence_top_at": "Γ", "distance_to_the_next_valence_band_of_its_spin_eV": 0.01, "distance_to_the_valence_top_of_the_other_spin_eV": 0.41}, "ground_state": {"method": "r²SCAN", "program": "dft", "energy_above_hull_meV_per_atom": 56, "magnetic_order": "ferrimagnetic", "kind_of_order_is_decided_in_this_method": false}, "notes_on_the_results": {"notes": ["The gap of these bands, 0.11 eV, is well under HSE06's, 0.47, but HSE06 can overstate the gaps of such compounds, so either may be the nearer.", "The real crystal may be a metal, without these band edges.", "The remaining notes are on the crystal's structure and ground state.", "Calculated moments can open a gap as narrow as this crystal's in one that is really a metal, as r²SCAN's do in TaSe₂, though a real gap may also be wider."]}, "run_times": {"this_property": ["r²SCAN single point with band energies, 6 runs (14 atoms, 196 k-points, spin-polarised): from 21 s (bands at 32 k-points) to 2.0 min (bands at 320 k-points) on 16 vCPUs (Intel Xeon), summing to 7.3 min.", "BoltzTraP2, band interpolation and Boltzmann transport (14 atoms, 5 bands, 596 irreducible k-points): 13 s on 4 vCPUs (Intel Xeon).", "Together these used 2.0 vCPU-hours."]}}